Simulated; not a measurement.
{"series": "Capture at the levels of Ti_Ga–v_Ga in β-Ga₂O₃", "what_changes": "the charge", "about": "These values are gathered from the members' own records, and the series may have further members that aren't given here. A pair of members is compared in the methods that have both. The methods disagree on it if two put it in opposite orders, each by more than any stated margin, and it's otherwise too close to tell if one is within that margin. Signs are counted likewise. A percentage is null where the mean size is within the margin. Agreement between methods doesn't show that they're right.", "quantities": [{"quantity": "the level above the valence band, in eV", "methods_and_checks": ["DFT, in supercells of 120 to 224 sites, with the screened hybrid HSE06, r²SCAN with 1/ε∞ of exact exchange (DD-r²SCAN), the middle-range hybrid HISS and plain r²SCAN. Each has its own band edges and its own curves, along the line between the two charges' minima. A small v is a vacancy. HSE06's levels passed their lab check, missing 55 measured ones, mostly in Si, Ge and GaN, by 0.13 eV on average (10% of the gap), while HISS's and r²SCAN's failed it. HSE06's differences within a host missed by 0.14 eV, nearly their own mean size, its only three in oxides were about 0.4 eV too shallow, and no gate oxide or silicon nitride was checked."], "members": [{"member": "(+1/0)", "note": "It lies on site 1 of Ga's 2 kinds (4 O at a mean 1.84 Å in the crystal) and site 1 of Ga's 2 kinds (4 O at a mean 1.84 Å in the crystal). Its own record has further notes. In Ti_Ga–v_Ga(+1), Ti has left its site. In Ti_Ga–v_Ga(0), Ti has left its site. It's outside the gap in r²SCAN.", "HSE06": 0.65, "DD-r²SCAN": 1.35, "HISS": 1.15, "r²SCAN": -0.07}, {"member": "(-1/-2)", "note": "It lies on site 1 of Ga's 2 kinds (4 O at a mean 1.84 Å in the crystal) and site 1 of Ga's 2 kinds (4 O at a mean 1.84 Å in the crystal). -1 is never the stable charge. Its own record has further notes. In Ti_Ga–v_Ga(-1), Ti has left its site. In Ti_Ga–v_Ga(-2), Ti has left its site."}]}, {"quantity": "the mean of the two charges' relaxation energies, in eV", "methods_and_checks": ["DFT, in supercells of 120 to 224 sites, with the screened hybrid HSE06, r²SCAN with 1/ε∞ of exact exchange (DD-r²SCAN), the middle-range hybrid HISS and plain r²SCAN. Each has its own band edges and its own curves, along the line between the two charges' minima. A small v is a vacancy. These missed their lab check: 20 in HSE06, mostly in GaN, were too large by 0.17 eV on average (53% of their mean), as an offset and not a factor, though changes within a host were good to 28%."], "members": [{"member": "(+1/0)", "note": "It lies on site 1 of Ga's 2 kinds (4 O at a mean 1.84 Å in the crystal) and site 1 of Ga's 2 kinds (4 O at a mean 1.84 Å in the crystal). Its own record has further notes. In Ti_Ga–v_Ga(+1), Ti has left its site. In Ti_Ga–v_Ga(0), Ti has left its site. HSE06's and r²SCAN's rest on an extended curve. In HSE06, DD-r²SCAN, HISS and r²SCAN Ti_Ga–v_Ga(0) changes its electronic state on the way to the conduction band, probably as its remaining hole hops to the carrier's atom.", "HSE06": 1.37, "HISS": 1.55}, {"member": "(-1/-2)", "note": "It lies on site 1 of Ga's 2 kinds (4 O at a mean 1.84 Å in the crystal) and site 1 of Ga's 2 kinds (4 O at a mean 1.84 Å in the crystal). -1 is never the stable charge. Its own record has further notes. In Ti_Ga–v_Ga(-1), Ti has left its site. In Ti_Ga–v_Ga(-2), Ti has left its site. r²SCAN's rests on an extended curve."}]}, {"quantity": "the classical barrier to capturing an electron, in eV, where the level is in the gap and the curves give one under 2.5", "methods_and_checks": ["DFT, in supercells of 120 to 224 sites, with the screened hybrid HSE06, r²SCAN with 1/ε∞ of exact exchange (DD-r²SCAN), the middle-range hybrid HISS and plain r²SCAN. Each has its own band edges and its own curves, along the line between the two charges' minima. A small v is a vacancy. These missed their lab check: half of 16 in HSE06 were 0.12 to 2.3 eV where the measured activation energy is under 0.09, so a high one doesn't show that the real capture is slow."], "members": [{"member": "(+1/0)", "note": "It lies on site 1 of Ga's 2 kinds (4 O at a mean 1.84 Å in the crystal) and site 1 of Ga's 2 kinds (4 O at a mean 1.84 Å in the crystal). Its own record has further notes. In Ti_Ga–v_Ga(+1), Ti has left its site. In Ti_Ga–v_Ga(0), Ti has left its site. HSE06's is 0.5 to 0.7, by whether the extension is straight or follows the carrier's eigenvalue, whose 0.5 is usually the nearer. DD-r²SCAN's and HISS's rest on an extended curve. In HSE06, DD-r²SCAN and HISS Ti_Ga–v_Ga(0) changes its electronic state on the way to the conduction band, probably as its remaining hole hops to the carrier's atom."}, {"member": "(-1/-2)", "note": "It lies on site 1 of Ga's 2 kinds (4 O at a mean 1.84 Å in the crystal) and site 1 of Ga's 2 kinds (4 O at a mean 1.84 Å in the crystal). -1 is never the stable charge. Its own record has further notes. In Ti_Ga–v_Ga(-1), Ti has left its site. In Ti_Ga–v_Ga(-2), Ti has left its site."}]}, {"quantity": "the classical barrier to capturing a hole, in eV, where the level is in the gap and the curves give one under 2.5", "methods_and_checks": ["DFT, in supercells of 120 to 224 sites, with the screened hybrid HSE06, r²SCAN with 1/ε∞ of exact exchange (DD-r²SCAN), the middle-range hybrid HISS and plain r²SCAN. Each has its own band edges and its own curves, along the line between the two charges' minima. A small v is a vacancy. These missed their lab check: half of 16 in HSE06 were 0.12 to 2.3 eV where the measured activation energy is under 0.09, so a high one doesn't show that the real capture is slow."], "members": [{"member": "(+1/0)", "note": "It lies on site 1 of Ga's 2 kinds (4 O at a mean 1.84 Å in the crystal) and site 1 of Ga's 2 kinds (4 O at a mean 1.84 Å in the crystal). Its own record has further notes. In Ti_Ga–v_Ga(+1), Ti has left its site. In Ti_Ga–v_Ga(0), Ti has left its site. HSE06's rests on an extended curve.", "HSE06": 0.07, "DD-r²SCAN": 0.0}, {"member": "(-1/-2)", "note": "It lies on site 1 of Ga's 2 kinds (4 O at a mean 1.84 Å in the crystal) and site 1 of Ga's 2 kinds (4 O at a mean 1.84 Å in the crystal). -1 is never the stable charge. Its own record has further notes. In Ti_Ga–v_Ga(-1), Ti has left its site. In Ti_Ga–v_Ga(-2), Ti has left its site. HSE06's, DD-r²SCAN's, HISS's and r²SCAN's rest on an extended curve."}]}]}